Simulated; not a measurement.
{"formula": "Ba3Ag2Sn9", "space_group": "Immm", "property": "plasma frequency and Fermi velocity", "method": {"name": "r²SCAN", "program": "The DFT code and BoltzTraP2 26.3.1", "known_error": "In our tests on 28 metals, its plasma frequencies missed the measured ones by 13% in the median and were mostly too high, most of all in the magnets Fe and FeSn, at 1.7 and 2.6 times the measured."}, "notes": ["BoltzTraP2 interpolated the bands from 1642 irreducible k-points. The sums over the Fermi surface are at 300 K, without spin–orbit coupling. The plasma frequency is Drude's, unscreened. All electrons are taken to have one mean free path λ, which isn't calculated. Correlations that make electrons heavier are left out.", "The remaining notes are on the crystal's structure and ground state.", "r²SCAN puts grey tin, the reference for Sn, about 0.1 eV per atom too far below white tin, the metal (against the real difference in Mehl et al., arXiv:2010.07168). So a metal's formation energy can be about 0.1 eV too high for each Sn atom, as our fit to measured intermetallics also finds, with a wide scatter. That changes its energy above the hull only where elemental Sn is a competing phase."], "values": {"plasma_frequency_eV": 3.4, "rms_fermi_velocity_1e5_m_per_s": 7.34, "resistivity_times_mean_free_path_1e-16_ohm_m2": 34.5, "lowest_plasma_frequency_eV": 2.55, "highest_plasma_frequency_eV": 4.53, "resistivity_times_mean_free_path_along_best_axis_1e-16_ohm_m2": 22.2, "resistivity_times_mean_free_path_along_worst_axis_1e-16_ohm_m2": 48.7}, "structure": {"cell": {"a": 4.69, "b": 12.261, "c": 14.719}, "sites": [["Ba", "2a", 0, 0, 0], ["Ba", "4i", 0, 0, 0.2843], ["Ag", "4h", 0, 0.1453, 0.5], ["Sn", "2d", 0.5, 0, 0.5], ["Sn", "8l", 0, 0.305, 0.1529], ["Sn", "8l", 0, 0.3348, 0.3745]], "relaxed_in": "r²SCAN", "starting_structure": "a calculated one from the Alexandria database"}, "ground_state": {"method": "r²SCAN", "program": "dft", "energy_above_hull_meV_per_atom": 102, "magnetic_order": "none"}, "notes_on_the_results": {"notes": ["The plasma frequency is 4.53 eV along c, 2.76 along b and 2.55 along a, with a root mean square of 3.40. On their own k-mesh, these sums have 0.25 states per eV and atom at the Fermi level.", "The resistivity times λ is 22.2 × 10⁻¹⁶ Ω m² along c, 46.9 along b and 48.7 along a, with a harmonic mean of 34.5."]}, "run_times": {"this_property": ["r²SCAN single point with band energies, 10 runs (14 atoms, 135 k-points): from 21 s (bands at 102 k-points) to 1.8 min (bands at 821 k-points) on 16 vCPUs, summing to 9.0 min.", "BoltzTraP2, band interpolation and Boltzmann transport, 5 runs (14 atoms, 6 bands): from 5 s (44 irreducible k-points) to 24 s (1,642 irreducible k-points) on 4 vCPUs (AMD EPYC), summing to 46 s.", "Together these used 2.5 vCPU-hours."]}}